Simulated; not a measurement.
{"material": "amorphous Co₅₇Fe₂₈B₁₅", "nominal_atomic_percent": {"B": 15.0, "Co": 57.0, "Fe": 28.0}, "how_its_cells_were_made": "The learned potential PET-OMat-S 1.0 cooled 4 melts of about 100 atoms (starting temperature 2600 to 2800 K) at 73 to 78 K/ps, with its pressure corrected to DFT's, to 45% of their starting temperature, and then to 300 K in a few ps. VASP, in r²SCAN at one k-point, with collinear spin from a ferromagnetic start, then relaxed each glass's atoms and volume at 0 K. So fast a quench leaves more disorder than a real glass has, and the composition may really crystallise or unmix.", "cell": "Number 3 of 4. One cell's values scatter about the glass's.", "atoms_in_the_cell": {"B": 15, "Co": 57, "Fe": 28}, "structure": {"method": "A learned potential's quench, relaxed in r²SCAN by VASP.", "cubic_cell_side_angstrom": 10.121, "positions_angstrom": {"B": [[0.66, 6.11, 4.35], [0.67, 7.84, 0.41], [6.86, 2.48, 0.04], [7.77, 5.52, 0.22], [3.46, 8.26, 5.76], [3.64, 9.52, 7.05], [5.5, 8.73, 9.49], [4.45, 1.05, 1.7], [8.32, 7.86, 2.29], [0.31, 0.19, 6.82], [3.86, 7.06, 1.74], [0.93, 9.61, 2.87], [4.05, 1.54, 0.04], [9.03, 0.5, 9.34], [8.97, 3.3, 7.6]], "Co": [[5.93, 0.57, 0.29], [9.24, 8.95, 3.62], [8.83, 6.8, 4.62], [9.0, 3.44, 9.67], [5.22, 6.22, 3.08], [1.21, 1.6, 2.47], [5.47, 9.79, 2.87], [9.95, 9.54, 1.21], [1.98, 0.28, 7.96], [5.13, 3.04, 0.78], [7.03, 6.08, 6.79], [8.89, 1.9, 6.04], [6.03, 9.78, 7.73], [7.64, 6.05, 2.29], [10.05, 1.7, 8.13], [7.6, 9.65, 1.98], [6.71, 7.97, 3.75], [1.39, 2.1, 6.46], [1.41, 8.17, 4.41], [2.74, 0.01, 5.37], [3.96, 1.49, 6.69], [5.76, 5.45, 0.85], [0.12, 9.18, 8.87], [3.36, 2.64, 2.37], [5.16, 3.5, 5.67], [7.6, 1.82, 8.45], [9.21, 4.75, 3.42], [0.26, 6.41, 6.47], [9.62, 8.71, 5.92], [6.64, 4.26, 9.18], [3.9, 8.17, 3.74], [9.65, 3.06, 1.89], [2.7, 6.38, 5.69], [4.06, 10.08, 8.92], [9.09, 4.51, 5.88], [2.07, 8.3, 1.82], [0.49, 1.63, 0.14], [8.98, 1.13, 3.08], [7.62, 9.23, 9.55], [8.76, 7.35, 0.31], [1.42, 4.32, 2.92], [3.17, 3.86, 6.91], [8.37, 10.05, 7.3], [0.06, 2.78, 4.3], [0.5, 6.74, 8.84], [3.66, 4.51, 4.3], [7.15, 8.25, 6.03], [7.5, 3.8, 1.48], [2.38, 8.33, 9.39], [2.03, 6.09, 0.59], [4.95, 5.32, 7.56], [3.69, 4.88, 1.7], [3.7, 4.41, 9.43], [4.29, 6.88, 9.85], [8.3, 1.38, 0.75], [8.6, 7.72, 7.86], [7.09, 3.73, 6.87]], "Fe": [[1.38, 4.42, 5.48], [7.42, 0.21, 4.55], [6.59, 1.73, 2.36], [1.66, 8.28, 7.0], [2.6, 6.07, 8.09], [6.4, 1.51, 6.31], [2.51, 6.32, 3.23], [0.11, 7.0, 2.45], [4.53, 7.76, 7.63], [5.2, 2.49, 8.44], [5.6, 3.93, 3.03], [7.56, 2.94, 4.31], [4.96, 1.65, 4.21], [2.35, 0.42, 0.6], [5.05, 6.72, 5.44], [4.19, 9.03, 1.04], [9.89, 5.26, 0.79], [6.96, 5.33, 4.57], [2.65, 2.33, 8.77], [5.17, 9.48, 5.42], [2.53, 2.38, 4.51], [1.76, 3.55, 0.66], [8.75, 5.39, 8.34], [0.9, 4.17, 8.31], [6.62, 6.93, 8.99], [6.28, 7.82, 1.23], [2.99, 0.16, 3.08], [0.57, 0.48, 4.7]]}}, "density": {"method": "The volume that VASP's r²SCAN gave after the learned potential's quench.", "known_error": "Against 31 measured amorphous metals it was 3% high on average, and its root-mean-square error in a change was 9%.", "g_per_cm3": 8.14}}